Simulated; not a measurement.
{"formula": "AgAl2", "space_group": "P-3m1", "property": "Bader charges", "method": {"name": "r²SCAN, with Bader's analysis of the density", "program": "our DFT code", "known_error": "In our tests on over 100 crystals, our DFT code's and VASP's mean charges of an element differed by 0.01 e in the median, and by about 0.3 e at most, in perchlorates, where our DFT code's match a calculation with all the electrons."}, "notes": ["A Bader charge is not an oxidation state: in a salt it's usually smaller, and in an alloy it also counts how the atoms share the space.", "Our own script averages the atoms' charges, and gives any maximum of the density on a bond between two like atoms of a non-metal or metalloid to those atoms.", "Electrons between the atoms, as in an electride, count as an atom's unless the density has a maximum there."], "values": {"mean_charges_e": {"Ag": -0.84, "Al": 0.42}, "mean_basin_volumes_Å3": {"Ag": 20.3, "Al": 14.4}}, "structure": {"cell": {"a": 2.938, "c": 6.57}, "sites": [["Ag", "1a", 0, 0, 0], ["Al", "2d", "1/3", "2/3", 0.3322]], "relaxed_in": "r²SCAN", "starting_structure": "a calculated one from the Alexandria database"}, "ground_state": {"method": "r²SCAN", "program": "our DFT code", "energy_above_hull_meV_per_atom": 4, "magnetic_order": "none"}, "run_times": {"this_property": ["Our DFT code, r²SCAN single point with Bader charges (3 atoms, 4,608 k-points): 10 s on 4 vCPUs (AMD EPYC)."]}}